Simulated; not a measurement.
{"formula": "Li2SnVBr6", "space_group": "R3", "property": "electric field gradients and quadrupole couplings", "method": {"name": "r²SCAN+U+rVV10 (U = 1 eV on V)", "program": "dft", "known_error": "In our tests on 74 crystals, none a known magnet or with a U, 83 quadrupole couplings lay typically 10% from the measured ones, but small ones can be far off, and in four salts with nearly degenerate d orbitals Fe's Mössbauer splittings were mostly 1.6 to 3 times too large."}, "notes": ["The gradients are for atoms at rest. Vzz is the tensor's principal value of largest size. A coupling is the size of eQVzz/h, for the isotope's tabulated quadrupole moment Q (Stone, IAEA, INDC(NDS)-0833, 2021). A site's number counts its element's sites in the structure's order.", "Spin–orbit coupling is left out, which can move the gradients at and beside Sn. In our tests it moved some heavy elements' by next to nothing, and Bi's in Bi₂Se₃ by over half.", "The gradients are those of the magnetic state, whose order, uneven filling of the orbitals or slight distortion can give a site a gradient or an asymmetry that the structure's symmetry forbids. Where it makes a site's atoms differ, the largest is given. An NQR line leaves out the hyperfine field of that order, which would split it.", "The remaining notes are on the crystal's structure and ground state.", "In our tests on five chlorides and bromides, the gap in r²SCAN with a U was up to 1.5 eV too narrow.", "r²SCAN+U+rVV10 can choose the wrong magnetic order, or give one to a crystal that really has none."], "structure": {"cell": {"a": 6.876, "c": 18.978}, "sites": [["Li", "3a", 0, 0, 0], ["Li", "3a", 0, 0, 0.4902], ["Sn", "3a", 0, 0, 0.1879], ["V", "3a", 0, 0, 0.6797], ["Br", "9b", 0.0008, 0.3328, 0.7523], ["Br", "9b", 0.0145, 0.6305, 0.2596]], "relaxed_in": "r²SCAN+U+rVV10 (U = 1 eV on V)", "starting_structure": "a calculated one from the Alexandria database"}, "values": {"sites": {"Li1": {"Vzz_1e21_V_per_m2": 0.02, "asymmetry": 0.0, "isotope": "7Li", "quadrupole_coupling_size_MHz": 0.02, "highest_NQR_line_MHz": 0.01}, "Li2": {"Vzz_1e21_V_per_m2": 0.0}, "Sn": {"Vzz_1e21_V_per_m2": 0.58, "asymmetry": 0.0}, "V": {"Vzz_1e21_V_per_m2": 0.055, "asymmetry": 0.0, "isotope": "51V", "quadrupole_coupling_size_MHz": 0.069, "highest_NQR_line_MHz": 0.015}, "Br1": {"Vzz_1e21_V_per_m2": 15.5, "asymmetry": 0.68, "Vzz_axis": "at 20° to its shortest bond (to V)", "isotope": "79Br", "quadrupole_coupling_size_MHz": 116, "highest_NQR_line_MHz": 62.2}, "Br2": {"Vzz_1e21_V_per_m2": 13.8, "asymmetry": 0.62, "Vzz_axis": "at 72° to its shortest bond (to Li)", "isotope": "79Br", "quadrupole_coupling_size_MHz": 103, "highest_NQR_line_MHz": 54.8}}}, "ground_state": {"method": "r²SCAN+U+rVV10", "program": "dft", "energy_above_hull_meV_per_atom": 50, "magnetic_order": "antiferromagnetic"}, "notes_on_the_results": {"notes": ["By Löwdin's projections, Br1's p orbital along the axis of Vzz holds 1.74 electrons, and the two across it 1.90 each on average; Br2's p orbital along the axis of Vzz holds 1.73 electrons, and the two across it 1.89 each on average. These counts move charge from anions to cations, so they compare only between sites with like neighbours, and to about 0.03 electron. In our tests an imbalance of under 0.2 electron followed the gradient poorly.", "At Li2, Vzz is under 0.005 in size, and is counted as zero."]}, "run_times": {"this_property": ["r²SCAN+U+rVV10 single point with electric field gradients (20 atoms, 98 k-points, spin-polarised): 61 s on 16 vCPUs (Intel Xeon).", "r²SCAN+U+rVV10 single point (20 atoms, 98 k-points, spin-polarised): 70 s on 16 vCPUs (Intel Xeon).", "Together these used 35 vCPU-minutes."]}}